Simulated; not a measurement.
{"formula": "CeO2", "space_group": "Fm-3m", "property": "point defect", "of": {"defect": "interstitial Mo"}, "method": {"name": "DD-RSH-CAM supercell at one k-point, with the atoms relaxed from where r²SCAN left them after a search in PBEsol, and corrected for its size, with r²SCAN's changes of energy in a larger supercell of 117 atoms", "program": "VASP 6.6.1, with our DFT code for the band gap and the permittivities, and pydefect 0.10.1 for the correction", "known_error": "Only four levels of V to Ni in semiconductors were checked, which were 0.5 eV from measured ones on average and up to 1.2; those tests had no larger supercell, no relaxation in the hybrid and no 4d or 5d guest. This method failed a later check on impurities of many sorts, though it would have passed without the cases in Ge. It missed 6 of 24 measured levels, and we allowed at most a fifth. With each missed one put at a band edge, it was off by 19% of the gap on average, and a guess of mid-gap by 28%. That leaves out 82 more, which it hadn't settled or hadn't been run for. Of the 17 in hosts other than Ge it missed 3, and was off by 14%, against that guess's 25%."}, "notes": ["Charges from +6 to +2 were calculated, in a supercell of 60 atoms whose images lie 10.2 Å apart. There, at one mean-value k-point, away from Γ, VASP relaxed eleven defect structures with PBEsol, and then, with r²SCAN, the best at each charge that the defect held. A relaxation stops, often at its first step in the second functional, once it is predicted to gain under 4 meV more in the first or 8 meV in the second, and that gain is counted. One that runs out of steps may have up to 50 meV left. The size correction (after Kumagai and Oba) uses a static permittivity of 29.", "Each charge's spin was chosen at a k-point that splits degenerate levels, and in PBEsol unless another came close there, so a higher one may be the true one. Only its likeliest places were calculated, so a lower one may have been missed. Only the nearest neighbours are listed, so longer bonds may be left out.", "The remaining notes are on the crystal's structure and ground state.", "The gap in r²SCAN is typically 20 to 30% too narrow, by our tests."], "caution": "Some of these results are doubtful; see the notes after them.", "structure": {"cell": {"a": 5.438}, "sites": [["Ce", "4a", 0, 0, 0], ["O", "8c", 0.25, 0.25, 0.25]], "relaxed_in": "r²SCAN", "starting_structure": "a measured one from the Crystallography Open Database"}, "values": {"host_band_gap_eV": 4.95, "stable_charges": null, "transition_levels": [{"charges": "+6/+4", "above_valence_band_eV": 1.65, "below_conduction_band_eV": 3.3}, {"charges": "+4/+3", "above_valence_band_eV": 2.38, "below_conduction_band_eV": 2.57}, {"charges": "+3/+2", "above_valence_band_eV": 2.42, "below_conduction_band_eV": 2.53}, {"charges": "+2/+1", "above_valence_band_eV": null, "below_conduction_band_eV": null}, {"charges": "+1/0", "above_valence_band_eV": null, "below_conduction_band_eV": null}], "capture_of_a_carrier": {"charge_before": 3, "captures": "electron", "zero_phonon_line_eV": 2.53, "relaxation_energy_eV": 0.51, "mean_phonon_energy_meV": 54, "huang_rhys_factor": 9.4, "classical_barrier_to_nonradiative_capture_eV": 1.98, "emission_peak_if_radiative_eV": 2.02, "emission_width_at_300_K_eV": 0.44}}, "ground_state": {"method": "r²SCAN", "program": "our DFT code", "energy_above_hull_meV_per_atom": 0, "magnetic_order": "none"}, "notes_on_the_results": {"notes": ["VASP then relaxed the perfect cell and five of the defect's structures in DD-RSH-CAM, on the same lattice. The perfect cell's atoms hardly moved. The valence-band top is the perfect cell's highest level, moved by r²SCAN's step from its k-point to the true top, and the gap of 4.9 eV is DD-RSH-CAM's by our DFT code. DD-RSH-CAM's share of exact exchange falls from 100% at short range to 14% at long range, which is the inverse of the crystal's electronic permittivity, and is half way between at 0.3 Å. Where a band edge is made of f levels, DD-RSH-CAM's gap can be far too wide. In our tests of CeO₂ and ThO₂, whose f shells are empty, it is 5.0 and 7.3 eV, where HSE06 gives 3.6 and 6.1.", "With r²SCAN, VASP also relaxed the states that are stable or nearly so in a larger supercell, of 117 atoms whose images lie 12.8 Å apart, and corrected them likewise. That changed their energies by −0.09 eV at +6, −0.02 eV at +5, +0.01 eV at +4, +0.01 eV at +3 and −0.02 eV at +2. DD-RSH-CAM wasn't run in that cell, and its energies at those charges are given the same changes.", "As the Fermi level rises through the gap, the defect's charge seems to go from +6 to +4, then +3, then +2, then +1, then 0. (+6/+4) lies 1.65 eV above the valence-band top and 3.30 eV below the conduction-band bottom. It takes more than one electron at once, but there the charge +5 lies 0.07 eV higher, so near that a negative U isn't shown. (+4/+3) lies 2.38 eV above the valence-band top and 2.57 eV below the conduction-band bottom. (+3/+2) lies 2.42 eV above the valence-band top and 2.53 eV below the conduction-band bottom. (+2/+1) isn't settled: at a charge of +1, its electron might trap itself in so polar a crystal, and no distortion that would trap it was calculated. (+1/0) isn't settled: at a charge of +1, its electron might trap itself in so polar a crystal, and no distortion that would trap it was calculated. It isn't known whether the defect can turn negative.", "Counting from the valence-band top, the study from r²SCAN's energies, in HSE06's gap of 3.5 eV, has (+6/+4) at 1.14 eV; (+4/+3) at 1.73 eV; (+3/+2) at 1.75 eV; (+2/+1) not settled; (+1/0) not settled. That puts (+6/+4) 2.38 eV, (+4/+3) 1.78 eV and (+3/+2) 1.77 eV below HSE06's conduction-band bottom. Not all of that study's levels are settled.", "At a charge of +4, with two unpaired electrons and 84% of the atoms' spin on one Mo, it has 8 O at 2.12 to 2.19 Å. At a charge of +3, with one unpaired electron and 85% of the atoms' spin on one Mo, it has 8 O at 2.19 Å. At a charge of +2, it has 8 O at 2.22 Å. At a charge of +6, it has 4 O at 1.78 Å.", "The defect's own relaxation in DD-RSH-CAM gained 0.30 eV at +6, 0.15 eV at +5, 0.04 eV at +4, 0.04 eV at +3 and 0.05 eV at +2.", "At a charge of +3 the defect can capture an electron from the conduction-band bottom, which frees 2.53 eV. The atoms then move, by 1.6 amu^½ Å in mass-weighted distance, and give 0.51 eV to phonons, so the emission peaks at 2.02 eV. Of that relaxation, 0.18 eV is the correction for the cell's size, mostly for the ions' polarisation beyond it. The motion and its forces are only those within the cell. By the forces that set off that motion, the phonons' mean energy is 54 meV, and so the Huang–Rhys factor is 9.4. That makes the band 0.39 eV wide at half its height in the cold, and 0.44 eV at 300 K. The two states' parabolas cross 2.0 eV up, which is the classical barrier to capture without light. Any error in DD-RSH-CAM's gap passes into these energies. Stiff modes rule the phonons' mean energy, so the Huang–Rhys factor is a lower bound. This isn't the light of a transition within Mo's own d or f shells, which wasn't calculated. This hybrid's light wasn't checked against measurement.", "Where Mo has a partly filled d or f shell, its levels are less sure, since its starting structures and spins come from semilocal functionals, and a hybrid too can misplace such a shell. Much of the conduction-band bottom lies on Ce, whose 4f levels r²SCAN misplaces, so the defect's levels are less sure than usual. At a charge of +6 the correction for the cell's size is 4.0 eV. It takes the charge as a point, and hasn't been tested here at so high a charge, so what rests on that state is less sure than usual.", "The charge +3 is stable by only 0.02 eV, which is within this method's error, so it may not be stable at all.", "This defect has no settled list of stable charges in HSE06 or DD-RSH-CAM, so the functionals aren't compared on those, or on whether it has donor or acceptor levels. Of the levels that can be compared, (+6/+4) differs most: r²SCAN, HSE06 and DD-RSH-CAM put it 32%, 39% and 33% of the way up their gaps, and differ by 7% of the gap. Levels that aren't settled in r²SCAN, HSE06 or DD-RSH-CAM are left out of this comparison, and the functionals may differ more on those. These results aren't independent: each hybrid starts from r²SCAN's structures and spins and tries no other charge, and r²SCAN takes HSE06's band edges.", "Across a series of dopants between the atoms in this crystal, r²SCAN, HSE06 and DD-RSH-CAM mostly agree on the trend of the levels that all three give as values. Among 6 dopants, 20 pairs of those levels have the same charges and lie at least 5% of the gap apart in some functional, and all three put 16 of these pairs in the same order. That leaves out any level that one of them doesn't settle, on which they may agree less."]}, "run_times": {"this_property": ["Our DFT code, r²SCAN DFPT permittivity and Born charges with their ground state (3 atoms, 7×7×7 k-mesh, 8×8×8 k-mesh for the field's response in a reduced basis, 12×12×12 k-mesh for the sum of the electric susceptibility): 22 s on 4 vCPUs (AMD EPYC).", "Our DFT code, RPA@r²SCAN dielectric matrix at one q-point with its ground state (3 atoms, 2×2×2 k-mesh, 361 empty bands, 150 eV screening cutoff): 4 s on 4 vCPUs (Intel Xeon).", "Our DFT code, DD-RSH-CAM single point (3 atoms, 6×6×6 k-mesh): 6 s on 16 vCPUs (AMD EPYC).", "Our DFT code, DD-RSH-CAM's screened stand-in single point with band energies (3 atoms, 6×6×6 k-mesh, bands at 4 k-points): 14 s on 16 vCPUs (AMD EPYC).", "Our DFT code, r²SCAN single point (3 atoms, 6×6×6 k-mesh): 2 s on 4 vCPUs (AMD EPYC).", "Our DFT code, HSE06 single point with band energies (3 atoms, 6×6×6 k-mesh, bands at 4 k-points): 15 s on 16 vCPUs (AMD EPYC).", "Our DFT code, r²SCAN single point with band energies (3 atoms, 432 k-points, bands at 4 k-points): 3 s on 4 vCPUs (AMD EPYC).", "Our DFT code, r²SCAN DFPT Γ-point phonons, permittivity and Born charges with their ground state (3 atoms, 7×7×7 k-mesh, 8×8×8 k-mesh for the field's response in a reduced basis, 12×12×12 k-mesh for the sum of the electric susceptibility): 41 s on 4 vCPUs (AMD EPYC).", "pydefect, finite-size charge corrections, 28 runs: 1 to 4 s each on 4 vCPUs, summing to 65 s.", "Its runs, timed or not, include those on the perfect crystal, and the semilocal search for the defect's structures."]}}